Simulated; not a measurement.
{"material": "amorphous Ti₅₀Zr₅₀", "nominal_atomic_percent": {"Ti": 50.0, "Zr": 50.0}, "how_its_cells_were_made": "The learned potential PET-MAD-S 1.6 cooled 6 melts of about 100 atoms (starting temperature 1700 to 1800 K) at 14 to 120 K/ps, with its pressure corrected to DFT's, to 45% of their starting temperature, and then to 300 K in a few ps. VASP, in r²SCAN at one k-point, without spin, then relaxed each glass's atoms and volume at 0 K. So fast a quench leaves more disorder than a real glass has, and the composition may really crystallise or unmix.", "cell": "Number 2 of 4. One cell's values scatter about the glass's.", "atoms_in_the_cell": {"Ti": 50, "Zr": 50}, "structure": {"method": "A learned potential's quench, relaxed in r²SCAN by VASP.", "cubic_cell_side_angstrom": 12.667, "positions_angstrom": {"Ti": [[11.2, 3.1, 2.91], [5.38, 9.97, 5.18], [12.51, 11.7, 9.77], [1.18, 10.6, 3.57], [1.63, 7.94, 8.59], [3.79, 10.54, 2.92], [7.11, 5.15, 4.23], [7.94, 5.61, 9.92], [7.68, 6.61, 1.89], [4.39, 2.25, 12.61], [3.46, 0.21, 7.99], [8.55, 4.07, 2.23], [5.12, 10.66, 7.77], [7.17, 1.06, 11.95], [4.97, 10.79, 10.92], [5.56, 1.83, 7.38], [6.14, 3.33, 9.67], [0.93, 8.74, 1.52], [2.72, 8.27, 3.81], [10.22, 9.26, 5.95], [0.09, 3.56, 7.62], [4.79, 0.91, 10.28], [9.53, 12.65, 11.03], [5.47, 4.83, 2.05], [11.97, 5.07, 5.17], [3.12, 10.1, 0.36], [1.32, 1.49, 9.22], [1.11, 3.54, 3.86], [3.21, 0.41, 1.93], [11.91, 11.08, 5.23], [3.28, 5.55, 3.72], [8.86, 9.02, 1.33], [0.92, 1.81, 1.43], [1.93, 5.16, 9.09], [9.87, 10.18, 9.81], [11.3, 7.57, 0.45], [7.34, 4.34, 7.27], [1.42, 0.65, 4.1], [9.51, 5.5, 12.6], [6.7, 12.3, 6.12], [0.82, 6.27, 2.8], [3.62, 3.08, 8.9], [9.1, 1.57, 3.64], [8.83, 8.07, 11.48], [0.87, 11.55, 1.01], [5.15, 12.21, 0.38], [9.53, 3.82, 5.07], [12.17, 9.57, 7.98], [7.72, 10.76, 11.71], [7.7, 10.01, 7.01]], "Zr": [[11.16, 1.42, 8.96], [6.26, 11.91, 3.11], [3.63, 8.06, 10.72], [5.0, 5.93, 8.84], [10.02, 4.52, 7.85], [2.39, 10.16, 6.16], [4.85, 4.74, 6.07], [10.5, 6.28, 2.86], [3.95, 7.9, 6.8], [10.09, 11.73, 7.42], [8.6, 1.69, 6.98], [6.56, 8.81, 9.55], [9.14, 11.57, 4.5], [3.55, 7.19, 1.17], [7.01, 4.13, 12.34], [9.25, 7.8, 8.36], [5.45, 7.49, 3.67], [11.61, 4.28, 10.38], [5.94, 9.5, 1.1], [0.85, 9.51, 11.34], [11.3, 7.57, 10.34], [8.73, 2.71, 10.05], [3.85, 2.66, 3.67], [1.92, 5.67, 6.22], [10.81, 10.41, 12.55], [1.19, 6.35, 11.67], [6.75, 7.27, 6.75], [0.73, 12.6, 7.0], [6.2, 7.11, 12.01], [7.95, 8.88, 4.0], [12.18, 4.49, 0.76], [7.26, 12.3, 9.13], [11.04, 9.47, 2.99], [2.65, 4.08, 1.38], [6.61, 2.31, 4.85], [4.1, 4.88, 11.35], [12.07, 0.9, 11.96], [11.49, 1.68, 5.43], [12.12, 6.52, 7.73], [2.59, 10.57, 9.2], [9.72, 2.41, 0.32], [8.68, 12.11, 1.35], [11.49, 0.05, 2.6], [6.36, 2.02, 1.93], [9.36, 6.59, 5.49], [2.36, 0.04, 11.6], [4.05, 12.58, 5.06], [0.15, 8.05, 5.15], [2.48, 2.5, 6.31], [1.6, 3.24, 11.35]]}}, "density": {"method": "The volume that VASP's r²SCAN gave after the learned potential's quench.", "known_error": "Against 31 measured amorphous metals it was 3% high on average, and its root-mean-square error in a change was 9%.", "g_per_cm3": 5.68}, "resistivity": {"method": "Calculated by the Kubo–Greenwood formula, in r²SCAN without spin, by our plane-wave PAW DFT code, at 500 eV on a shifted 3×3×3 mesh. The formula's delta function is broadened to a half-width of 0.1 eV at 1/e of its height. The conductivity is averaged over the axes. The structure is VASP's relaxed one, with no thermal motion, so the temperature enters only by the Fermi function. Spin–orbit coupling, localisation beyond the cell, and a real sample's impurities, voids and surfaces are left out.", "known_error": "It narrowly missed our bar on 93 measured amorphous metals with under 40% of Mn, Fe and Co. It was about 10% low on average, and the root-mean-square error of the logarithm was 26% (32% among films), against 53% for one constant. By a split made afterwards, the 71 that are based on transition metals give 21% against 28%, with 83% of clearly different pairs in the right order, where our bar is 85%. All ten that measure over 300 µΩ cm came out at 0.4 to 0.7 of that. Only one of the 93 held nitrogen, and none was a boride or phosphide of an early transition metal.", "cautions": ["Some of these results are doubtful; see the notes after them."], "at_300_k_microohm_cm": 171.0, "at_other_broadenings_microohm_cm": {"0.05 eV": 175.0, "0.2 eV": 161.0, "0.4 eV": 151.0}, "notes_on_the_results": {"cautions": ["In this cell, the program found no broadening at which the conductivity is level at 300 K.", "Among the checked alloys that were calculated at 100 to 200 µΩ cm, one constant did as well as this method (22%), so a small difference from another such alloy may not be real."]}}, "density_of_states": {"method": "Our sums over the same levels, in r²SCAN without spin, by our plane-wave PAW DFT code, each broadened by exp(−x²/s²) with s = 0.15 eV, and counting both spins.", "known_error": "It wasn't checked against measurements. A measured Sommerfeld coefficient is larger than the bare one, by the electrons' coupling to vibrations and spins.", "at_the_fermi_level_per_ev_and_atom": 1.2}, "run_times": ["r²SCAN ground state and Kubo–Greenwood sums in our DFT code (100 atoms): 410 s on 16 vCPUs (AMD EPYC)."]}